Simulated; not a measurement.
{"formula": "GeSiSe3", "space_group": "C2/m", "property": "point defect", "of": {"defect": "interstitial Se"}, "method": {"name": "r²SCAN+rVV10 supercell at one k-point, searched from several starting structures in PBEsol, corrected for its size, and set against HSE06's band edges", "program": "VASP 6.6.1, with our DFT code for the band edges and the permittivity, and pydefect 0.10.1 for the correction"}, "notes": ["Charges from 0 to −2 were calculated, in a supercell of 50 atoms whose images lie 10.9 Å apart. There, at one mean-value k-point, away from Γ, VASP relaxed eight defect structures with PBEsol, and then, with r²SCAN+rVV10, the best at each charge that the defect held. A relaxation stops, often at its first step in the second functional, once it is predicted to gain under 4 meV more in the first or 8 meV in the second, and that gain is counted. One that runs out of steps may have up to 50 meV left. The size correction (after Kumagai and Oba) uses a static permittivity of 7.3 to 11.8 by axis.", "Only its likeliest places were calculated, so a lower one may have been missed. Only the nearest neighbours are listed, so longer bonds may be left out."], "caution": "Some of these results are doubtful; see the notes after them.", "values": {"stable_charges": null, "transition_levels": null, "formation_energy_with_fermi_level_at_valence_band_top_eV": null, "formation_energy_with_fermi_level_in_mid_gap_eV": null}, "structure": {"cell": {"a": 11.943, "b": 3.627, "c": 11.646, "beta": 91.08}, "sites": [["Ge", "4i", 0.101, 0, 0.1245], ["Si", "4i", 0.3911, 0, 0.296], ["Se", "4i", 0.1478, 0, 0.5868], ["Se", "4i", 0.312, 0, 0.1205], ["Se", "4i", 0.4155, 0, 0.7193]], "relaxed_in": "r²SCAN+rVV10", "starting_structure": "a calculated one from the Alexandria database"}, "ground_state": {"method": "r²SCAN+rVV10", "program": "our DFT code", "energy_above_hull_meV_per_atom": 63, "magnetic_order": "none"}, "notes_on_the_results": {"notes": ["The band edges are HSE06's, by our DFT code, 1.5 eV apart. Aligned by the mean electrostatic potential, HSE06's valence-band top lies 0.28 eV below r²SCAN+rVV10's, and its conduction-band bottom 0.21 eV above r²SCAN+rVV10's, whose gap is 1.05 eV with the supercell's settings. Unless it is said below, a deep level stays put while those edges move, so its depth changes by that edge's shift.", "The defect's levels aren't settled, since at a charge of 0, −1 and −2 the whole cell rearranged. Started from the same rearrangement, the perfect supercell gains nothing that matters in PBEsol, so the rearrangement is the defect's own, and reaches too far for this cell.", "The study goes on without counting those runs of the defect, so none of the numbers below is settled. That leaves no calculated state at a charge of −1 and −2, though one there may be stable. It may lie far lower, so any formation energy below may be far too high, and any charge beyond those that were calculated is a guess. The states that are counted give no level in the gap.", "At a charge of 0, it has 1 Si at 2.23 Å and 1 Se at 2.31 Å, and one Se atom has moved 1.3 Å away from it.", "Formation energy, not settled: 2.13 eV with the Fermi level in mid-gap (2.13 eV at the valence-band top and 2.13 eV at the conduction-band bottom), under the conditions of growth that favour the defect most, with a chemical potential, counted from the element at 0 K, of −0.42 eV for Se, in equilibrium with solid GeSe from Alexandria and solid GeSe₂ from the Materials Project. Under the conditions that favour it least, it costs 0.07 eV more. These energies put the crystal 63 meV per atom above its competing phases of other formulas, so it is taken as level with them, which narrows the chemical potentials' range or fixes them.", "At a charge of 0, −1 and −2 at least one starting structure didn't settle, or rearranged the whole cell, and is left out. No run was made at a positive charge, since the search stops where PBEsol shows no level of the defect's own for more holes, so such a state isn't ruled out.", "These further numbers aren't settled. States at a charge of 0, −1 and −2 aren't counted, since the whole cell rearranged. If they are counted, then by r²SCAN+rVV10's own states, at 0, −1 and −2, (0/−2) lies 0.31 eV below the conduction-band bottom, and the uncounted state at a charge of −1 misses being stable by 0.09 eV. The formation energy in mid-gap is then 1.75 eV, under the conditions of growth that favour the defect most.", "The remaining notes are on the crystal's structure and ground state.", "At its size, the gap in r²SCAN+rVV10 is typically 20 to 40% too narrow, by our tests, and can be under half the real one."], "on_the_method": {"known_error": "This sort of defect wasn't checked systematically, but donors' levels deeper than 0.1 eV were 0.4 eV from measured ones on average, and anion vacancies' 0.6 eV; formation energies were 0.5 eV off for Schottky and Frenkel pairs, nearly all in halides, and a like calculation of neutral oxygen vacancies was 0.8 eV off."}}, "run_times": {"this_property": ["Our DFT code, r²SCAN single point, 2 runs (10 atoms): 9 s (48 k-points) and 18 s (160 k-points) on 4 vCPUs (Intel Xeon 6975P-C).", "Our DFT code, r²SCAN single point with band energies, 3 runs (10 atoms, 48 k-points): from 9 s (bands at 10 k-points) to 17 s (bands at 31 k-points) on 4 vCPUs (Intel Xeon), summing to 42 s.", "Our DFT code, HSE06 single point with band energies (10 atoms, 96 k-points, bands at 2 k-points): 35 min on 16 vCPUs (AMD EPYC).", "Our DFT code, r²SCAN single point with band energies (10 atoms, 96 k-points, bands at 4 k-points): 15 s on 4 vCPUs (AMD EPYC).", "Our DFT code, r²SCAN DFPT Γ-point phonons, permittivity and Born charges with their ground state (10 atoms, 96 k-points, 324-point k-mesh for the density and further k-points of its own for the field's response): 1.9 min on 16 vCPUs (AMD EPYC).", "pydefect, finite-size charge corrections, 6 runs: 2 to 4 s each on 4 vCPUs, summing to 16 s.", "Its runs, timed or not, include those on the perfect crystal, and any on an element, but not those behind its hull of competing phases."]}}